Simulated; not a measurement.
{"formula": "AgCd2GaSe4", "space_group": "I-42m", "property": "point defect", "of": {"defect": "F on Se's site"}, "method": {"name": "HSE06 supercell at one k-point, with the atoms held where r²SCAN+rVV10 left them after a search in PBEsol, and corrected for its size", "program": "VASP 6.6.1, with our DFT code for the band gap and the permittivities, and pydefect 0.10.1 for the correction", "known_error": "Twenty donors' levels were 0.13 eV from measured ones on average, but the eight deeper than 0.1 eV were 0.3 off and the worst 1.2."}, "notes": ["Charges from +1 to −1 were calculated, in a supercell of 48 atoms whose images lie 11.2 Å apart. There, at one mean-value k-point, away from Γ, VASP relaxed twelve defect structures with PBEsol, and then, with r²SCAN+rVV10, the best at each charge that the defect held. A relaxation stops, often at its first step in the second functional, once it is predicted to gain under 4 meV more in the first or 8 meV in the second, and that gain is counted. One that runs out of steps may have up to 50 meV left. The size correction (after Kumagai and Oba) uses a static permittivity of 10.1 to 10.2 by axis.", "Only the nearest neighbours are listed, so longer bonds may be left out.", "A shallow level's depth isn't the hybrid's own, since the model takes its mass and permittivity from the study in r²SCAN.", "The remaining notes are on the crystal's structure and ground state.", "r²SCAN+rVV10 puts Cu's and Ag's filled d levels too high, so such a compound's gap is typically 0.6 to 1.1 eV too narrow, and can close."], "structure": {"cell": {"a": 6.053, "c": 11.533}, "sites": [["Ag", "2a", 0, 0, 0], ["Cd", "4d", 0, 0.5, 0.25], ["Ga", "2b", 0, 0, 0.5], ["Se", "8i", 0.2334, 0.2334, 0.383]], "relaxed_in": "r²SCAN+rVV10", "starting_structure": "a calculated one from the Alexandria database"}, "values": {"host_band_gap_eV": 1.44, "stable_charges": [1, 0], "transition_levels": [{"charges": "+1/0", "above_valence_band_eV": 1.43, "below_conduction_band_eV": 0.01, "kind": "shallow donor"}]}, "ground_state": {"method": "r²SCAN+rVV10", "program": "our DFT code", "energy_above_hull_meV_per_atom": 2, "magnetic_order": "none"}, "notes_on_the_results": {"notes": ["VASP then ran HSE06 on three of the defect's structures and on the perfect cell, with the atoms held. Those are the states that were stable in r²SCAN or might become so, and the hybrid hasn't tested any other charge. The valence-band top is the perfect cell's highest level, moved by r²SCAN's step from its k-point to the true top, and the gap of 1.4 eV is HSE06's by our DFT code.", "As the Fermi level rises through the gap, the defect's charge goes from +1 to 0. (+1/0) is shallow: no deeper state of its electron was found, and a hydrogen-like model with a calculated band mass of 0.11 free-electron masses binds it by roughly 0.015 eV. No negative state was found to be stable in the gap (though the crossing (+1/−1) lies only 0.11 eV inside the conduction band).", "Counting from the valence-band top, the study from r²SCAN+rVV10's energies, in the same gap, has (+1/−1) at 1.25 eV.", "At a charge of +1, it has 1 Ga at 1.88 Å and 1 Cd at 2.39 Å, where Se had 1 Ga at 2.41 Å, 2 Cd at 2.64 Å and 1 Ag at 2.65 Å (of which 1 Ag is now 3.83 Å away and 1 Cd is now 3.62 Å away), and lies 0.8 Å off the site."]}, "run_times": {"this_property": ["Our DFT code, r²SCAN single point, 2 runs (8 atoms): 9 s (75 k-points) and 14 s (200 k-points) on 4 vCPUs (AMD EPYC).", "Our DFT code, r²SCAN single point with band energies, 3 runs (8 atoms, 5×5×5 k-mesh): from 10 s (bands at 3 k-points) to 25 s (bands at 70 k-points) on 4 vCPUs (AMD EPYC), summing to 47 s.", "Our DFT code, HSE06 single point with band energies (8 atoms, 75 k-points, bands at 1 k-point): 47 s on 16 vCPUs (AMD EPYC).", "Our DFT code, r²SCAN DFPT Γ-point phonons, permittivity and Born charges with their ground state (8 atoms, 5×5×5 k-mesh, further k-points of its own for the field's response): 67 s on 16 vCPUs (AMD EPYC).", "pydefect, finite-size charge corrections, 12 runs: 2 to 3 s each on 4 vCPUs (AMD EPYC), summing to 29 s.", "Its runs, timed or not, include those on the perfect crystal, and the semilocal search for the defect's structures."]}}